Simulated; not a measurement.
{"formula": "Ca4GeSe5", "space_group": "I4", "property": "second-order optical susceptibility", "method": {"name": "r²SCAN perturbation theory to third order, for the electrons at low frequency with the ions held, on the structure from r²SCAN+rVV10", "program": "The DFT code, with our own scripts for the figures over directions", "known_error": "In our tests on 17 crystals with gaps over 1.5 eV in r²SCAN, a main entry was typically 15% from the one measured with infrared light and at worst 3 times it, in NaNO₂, and small entries were far rougher."}, "notes": ["The response has local fields but no excitons, and keeps r²SCAN's own gap, which is about 2.4 eV on its k-mesh, though a mesh can miss the band edges.", "d is half of χ⁽²⁾, in Voigt's notation with x, y and z along a, b and c. Symmetry, and Kleinman's at low frequency, gives the entries that aren't listed, and all change sign in the inverted crystal.", "A powder's d is Kurtz and Perry's root mean square over orientations, which ignores phase matching. The largest d is a size, without its sign.", "The remaining notes are on the crystal's structure and ground state.", "The gap in r²SCAN+rVV10 is typically 20 to 30% too narrow, by our tests."], "structure": {"cell": {"a": 9.286, "c": 5.893}, "sites": [["Ca", "8c", 0.1008, 0.3004, 0], ["Ge", "2a", 0, 0, 0.4677], ["Se", "2a", 0, 0, 0.035], ["Se", "8c", 0.0987, 0.2963, 0.4988]], "relaxed_in": "r²SCAN+rVV10", "starting_structure": "a calculated one from the Alexandria database"}, "values": {"powder_d_pm_per_V": 20.9, "largest_d_with_pump_and_harmonic_polarised_alike_pm_per_V": 41.5, "light_polarised_for_that_d": "along c", "d_pm_per_V": {"d33": 41.5, "d31": 7.2}, "refractive_indices_for_light_polarised": {"across c": 2.537, "along c": 2.54}, "miller_ratio_pm_per_V": 0.13}, "ground_state": {"method": "r²SCAN+rVV10", "program": "dft", "energy_above_hull_meV_per_atom": 36, "magnetic_order": "none"}, "notes_on_the_results": {"notes": ["Miller's ratio is the powder's d over the cube of the mean linear susceptibility. The run bounds its own numerical error at 0.01 pm/V in an entry of d."]}, "run_times": {"this_property": ["r²SCAN DFPT Raman tensors and χ⁽²⁾ with their ground state (10 atoms, 4×4×4 k-mesh, 9×9×9 k-mesh for the density and further k-points of its own for the field's response): 9.1 min on 16 vCPUs (Intel Xeon)."]}}